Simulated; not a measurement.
{"material": "HfMo₂ on α-Ga₂O₃(11-20)", "family": "contacts to zinc oxide and gallium oxide", "design": {"semiconductor": "alpha-Ga2O3", "face": "(11-20)", "contact": "HfMo2"}, "name": "HfMo₂ on α-Ga₂O₃(11-20)", "semiconductor": "alpha-Ga2O3", "semiconductor_face": "(11-20)", "contact": "HfMo2", "contact_structure": "relaxed from COD 1522747", "contact_space_group": "Fd-3m", "spin": "none, so any magnetic order is left out", "terminating_element": null, "segregated_element": null, "method": "Periodic cells of alternating semiconductor and contact, each with two interfaces and its own orientation of the contact, which takes the strain. The learned potential PET-MAD chose each cell's endings and arrangement. Our DFT code then relaxed all but the semiconductor's middle in r²SCAN (PAW, 480 eV). A barrier joins r²SCAN's Fermi level to the bulk's HSE06 band edges through the electrostatic potential in that middle, with spin–orbit coupling in the valence edge. It and the interface energy are means of the cell's two interfaces. The interface energy is against the bulk semiconductor and the strained contact, whose strain energy is the learned potential's, at the chemical potentials given, which are in the middle of any range that is left free, and against the pure element for any added atoms. That with no reservoir has each cell at the potentials that favour it least, of those that the two crystals allow. A relaxation has settled once its forces are under 0.12 eV/Å and the next step promises under 0.03 eV, or once they are under 0.35 eV/Å and two steps have gained under 0.03 eV.", "check_against_measurements": {"summary": "This method failed its comparison with measurements on such contacts. Against published electron barriers of 28 contacts on ZnO and β-Ga₂O₃, it was 0.57 eV off (root mean square), and 0.28 eV too low on average. The difference between two contacts was 0.75 eV off, which is worse than the 0.25 eV of predicting none, as it makes barriers vary with the metal far more than measured ones do. Compounds and interface energies are unchecked. That comparison came before the search was made to favour stoichiometric faces, and a rerun of most of its cases was still worse than predicting none. The calculated gaps of ZnO and β-Ga₂O₃ are only 2.50 and 4.19 eV, against a measured 3.35 (as quoted in Allen's thesis, University of Canterbury, 2008) and 4.88 (as quoted by Mock et al., Physical Review B 96, 245205, 2017), so hole barriers are probably too low. So these values are this method's, and aren't known to be a real contact's.", "properties": {}}, "notes": ["every interface is clean and at 0 K; the search lets the outer 3 to 4 Å of each crystal mix, which for a reactive metal can take up most or all of the contact, as that may be only 11 Å thick", "the search is short and can miss the lowest arrangement, and the barriers have no image lowering or band bending", "the k-mesh is shifted to leave out the zone's centre, so states at a band's very edge aren't sampled; a negative barrier means that the Fermi level lies in the band, and its size is rough", "VASP supplied the band edges' small steps from the k-mesh to the true extrema, and the spin–orbit shift", "in choosing the cells, any more or less O than a stoichiometric face has was priced at whichever end of the semiconductor's range of chemical potentials favours it least"], "caution": "Some of these results are doubtful; see the notes after them.", "electron_barrier_eV": -0.22, "hole_barrier_eV": 4.84, "hse06_band_gap_eV": 4.62, "interface_energy_J_per_m2": -3.22, "interface_energy_with_no_reservoir_J_per_m2": -0.13, "values_are": "means over the cells", "cells_without_a_result": 0, "barrier_standard_error_eV": 0.9, "barrier_standard_error_is": "from the difference between a cell's two interfaces", "chemical_potentials_against_the_elements_eV": {"Ga": -2.59, "O": -1.72, "Hf": -0.25, "Mo": -0.13}, "cells": [{"contact_face": "(110)", "contact_strains_percent": [2.8, -6.6], "area_angstrom2": 38.7, "formula": "Ga32Hf14Mo19O56", "electron_barrier_eV": -0.22, "hole_barrier_eV": 4.84, "interface_energy_J_per_m2": -3.22, "rough_electron_barriers_at_the_semiconductors_upper_and_lower_faces_from_the_field_in_its_middle_eV": [-1.12, 0.69], "k_mesh": [6, 4, 1], "largest_force_eV_per_angstrom": 0.138, "relaxation_settled": true, "thickest_mixed_layer_angstrom": 1.5, "contact_atoms": 33, "contact_atoms_over_3.6_angstrom_from_the_semiconductors": 17, "structure_from_the_learned_potential": {"lattice_angstrom": [[5.325, 0.0, 0.0], [0.659, 7.264, 0.0], [-0.82, 1.237, 37.123]], "species": ["Hf", "Hf", "Mo", "Mo", "Mo", "Mo", "O", "Mo", "Hf", "Hf", "Hf", "O", "O", "O", "O", "O", "O", "Ga", "Ga", "Ga", "Ga", "O", "O", "O", "O", "O", "O", "Ga", "Ga", "Ga", "Ga", "O", "O", "O", "O", "O", "O", "Ga", "Ga", "Ga", "Ga", "O", "O", "O", "O", "O", "O", "Ga", "Ga", "Ga", "Ga", "O", "O", "O", "O", "O", "O", "Ga", "Ga", "Ga", "Ga", "O", "O", "O", "O", "O", "O", "Ga", "Ga", "Ga", "Ga", "O", "O", "O", "O", "O", "O", "Ga", "Ga", "Ga", "Ga", "O", "O", "O", "O", "O", "O", "Ga", "Ga", "Ga", "Ga", "O", "O", "O", "O", "O", "O", "Hf", "Hf", "Hf", "O", "Mo", "Mo", "Hf", "Mo", "Mo", "Hf", "Mo", "Mo", "Mo", "Hf", "Hf", "Mo", "Mo", "Mo", "Mo", "Hf", "Hf", "Mo", "Mo", "Mo"], "cartesian_positions_angstrom": [[0.785, 2.36, -14.632], [3.627, 4.251, -14.621], [2.552, 6.882, -14.561], [5.199, 6.951, -14.515], [1.024, 5.131, -13.276], [3.364, 1.699, -13.226], [1.4, 2.144, -12.524], [4.945, 3.255, -12.035], [3.887, 6.096, -11.82], [0.506, 0.431, -11.647], [2.199, 3.411, -11.002], [3.982, 4.414, -10.54], [2.537, 6.806, -10.442], [0.333, 2.174, -10.348], [5.232, 6.939, -10.018], [2.828, 2.094, -9.593], [1.244, 4.447, -9.453], [4.223, 1.126, -8.818], [1.791, 6.237, -8.795], [4.717, 4.634, -8.745], [1.31, 2.506, -8.547], [0.834, 0.704, -7.99], [4.81, 2.916, -7.951], [3.279, 5.493, -7.867], [0.537, 5.513, -7.305], [3.506, 0.725, -7.071], [2.129, 2.957, -6.933], [4.386, 6.232, -6.272], [1.973, 4.715, -6.217], [4.008, 2.578, -6.209], [1.632, 1.024, -6.199], [3.891, 4.368, -5.521], [2.458, 6.527, -5.518], [5.487, 1.808, -5.277], [2.826, 1.796, -4.74], [1.202, 4.346, -4.515], [5.124, 6.561, -4.539], [1.357, 2.582, -3.738], [4.298, 1.05, -3.738], [4.627, 4.682, -3.738], [1.687, 6.214, -3.738], [0.873, 0.713, -2.982], [4.781, 2.919, -2.982], [3.157, 5.448, -2.76], [5.819, 5.448, -2.225], [3.536, 0.713, -2.003], [2.119, 2.919, -2.003], [4.349, 6.214, -1.246], [1.965, 4.682, -1.246], [1.635, 1.05, -1.246], [4.019, 2.582, -1.246], [3.865, 4.345, -0.489], [2.449, 6.551, -0.489], [5.49, 1.816, -0.267], [2.827, 1.816, 0.267], [1.203, 4.345, 0.489], [5.111, 6.551, 0.489], [1.357, 2.582, 1.246], [4.298, 1.05, 1.246], [4.627, 4.682, 1.246], [1.687, 6.214, 1.246], [0.873, 0.713, 2.003], [4.781, 2.919, 2.003], [3.157, 5.448, 2.225], [0.494, 5.448, 2.76], [3.536, 0.713, 2.982], [2.119, 2.919, 2.982], [4.349, 6.214, 3.738], [1.965, 4.682, 3.738], [1.635, 1.05, 3.738], [4.019, 2.582, 3.738], [3.853, 4.342, 4.547], [2.452, 6.562, 4.549], [5.491, 1.808, 4.752], [2.829, 1.797, 5.318], [1.223, 4.375, 5.535], [5.08, 6.544, 5.555], [1.344, 2.589, 6.181], [4.606, 4.721, 6.241], [4.303, 1.054, 6.247], [1.694, 6.216, 6.25], [4.797, 2.94, 6.963], [0.825, 0.706, 7.037], [3.135, 5.511, 7.37], [0.524, 5.444, 7.841], [2.212, 2.874, 7.962], [3.507, 0.698, 8.269], [4.056, 2.657, 8.662], [1.597, 1.119, 8.704], [1.947, 4.569, 8.735], [4.424, 6.114, 8.859], [3.856, 4.367, 9.517], [0.268, 2.186, 9.572], [1.914, 7.119, 10.026], [1.366, 4.556, 10.488], [4.437, 6.432, 10.808], [3.52, 2.288, 11.082], [4.984, 0.832, 11.1], [4.996, 3.868, 11.43], [2.454, 5.818, 11.696], [0.64, 2.253, 12.213], [2.558, 2.444, 12.984], [5.271, 6.297, 13.114], [5.183, 1.786, 14.267], [3.953, 4.456, 14.297], [1.33, 4.538, 14.349], [2.933, 7.22, 14.531], [5.527, 6.348, 15.786], [2.562, 2.703, 15.645], [1.069, 0.918, 17.106], [2.798, 5.424, 17.098], [5.302, 3.607, 17.049], [3.732, 0.912, 17.084], [2.549, 2.703, 18.438], [5.553, 6.328, 18.458], [4.038, 4.5, 19.799], [5.113, 1.794, 19.816], [2.987, 7.244, 19.811], [1.394, 4.493, 19.823], [5.539, 6.33, 21.139], [2.544, 2.692, 21.233]]}, "structure_relaxed_in_r2scan": {"lattice_angstrom": [[5.325, 0.0, 0.0], [0.659, 7.264, 0.0], [-0.816, 1.317, 37.1]], "species": ["Hf", "Hf", "Mo", "Mo", "Mo", "Mo", "O", "Mo", "Hf", "Hf", "Hf", "O", "O", "O", "O", "O", "O", "Ga", "Ga", "Ga", "Ga", "O", "O", "O", "O", "O", "O", "Ga", "Ga", "Ga", "Ga", "O", "O", "O", "O", "O", "O", "Ga", "Ga", "Ga", "Ga", "O", "O", "O", "O", "O", "O", "Ga", "Ga", "Ga", "Ga", "O", "O", "O", "O", "O", "O", "Ga", "Ga", "Ga", "Ga", "O", "O", "O", "O", "O", "O", "Ga", "Ga", "Ga", "Ga", "O", "O", "O", "O", "O", "O", "Ga", "Ga", "Ga", "Ga", "O", "O", "O", "O", "O", "O", "Ga", "Ga", "Ga", "Ga", "O", "O", "O", "O", "O", "O", "Hf", "Hf", "Hf", "O", "Mo", "Mo", "Hf", "Mo", "Mo", "Hf", "Mo", "Mo", "Mo", "Hf", "Hf", "Mo", "Mo", "Mo", "Mo", "Hf", "Hf", "Mo", "Mo", "Mo"], "cartesian_positions_angstrom": [[0.745, 2.26, -14.584], [3.601, 4.134, -14.58], [2.52, 6.803, -14.515], [5.162, 6.873, -14.504], [1.02, 5.045, -13.247], [3.321, 1.58, -13.159], [1.376, 2.031, -12.455], [4.896, 3.124, -12.019], [3.815, 5.975, -11.867], [0.456, 0.309, -11.624], [2.166, 3.339, -10.975], [3.92, 4.35, -10.533], [2.557, 6.771, -10.421], [0.26, 2.038, -10.264], [5.28, 6.781, -9.8], [2.788, 2.051, -9.535], [1.24, 4.371, -9.391], [4.238, 1.139, -8.84], [1.752, 6.256, -8.801], [4.706, 4.701, -8.786], [1.279, 2.519, -8.509], [0.849, 0.717, -7.915], [4.786, 2.965, -7.929], [3.248, 5.496, -7.819], [0.536, 5.511, -7.254], [3.529, 0.744, -7.024], [2.118, 2.953, -6.88], [4.392, 6.24, -6.276], [1.98, 4.729, -6.23], [4.013, 2.586, -6.225], [1.642, 1.025, -6.191], [3.888, 4.365, -5.483], [2.468, 6.535, -5.472], [5.486, 1.813, -5.235], [2.826, 1.798, -4.697], [1.208, 4.356, -4.487], [5.121, 6.557, -4.504], [1.357, 2.582, -3.738], [4.298, 1.05, -3.738], [4.627, 4.682, -3.738], [1.687, 6.214, -3.738], [0.873, 0.713, -2.982], [4.781, 2.919, -2.982], [3.157, 5.448, -2.76], [5.819, 5.448, -2.225], [3.536, 0.713, -2.003], [2.119, 2.919, -2.003], [4.349, 6.214, -1.246], [1.965, 4.682, -1.246], [1.635, 1.05, -1.246], [4.019, 2.582, -1.246], [3.865, 4.345, -0.489], [2.449, 6.551, -0.489], [5.49, 1.816, -0.267], [2.827, 1.816, 0.267], [1.203, 4.345, 0.489], [5.111, 6.551, 0.489], [1.357, 2.582, 1.246], [4.298, 1.05, 1.246], [4.627, 4.682, 1.246], [1.687, 6.214, 1.246], [0.873, 0.713, 2.003], [4.781, 2.919, 2.003], [3.157, 5.448, 2.225], [0.494, 5.448, 2.76], [3.536, 0.713, 2.982], [2.119, 2.919, 2.982], [4.349, 6.214, 3.738], [1.965, 4.682, 3.738], [1.635, 1.05, 3.738], [4.019, 2.582, 3.738], [3.86, 4.349, 4.512], [2.448, 6.556, 4.516], [5.489, 1.809, 4.724], [2.828, 1.805, 5.278], [1.22, 4.37, 5.499], [5.087, 6.546, 5.519], [1.338, 2.586, 6.19], [4.608, 4.721, 6.237], [4.274, 1.043, 6.275], [1.697, 6.221, 6.248], [4.795, 2.944, 6.948], [0.84, 0.717, 7.01], [3.147, 5.509, 7.329], [0.542, 5.449, 7.801], [2.207, 2.88, 7.948], [3.517, 0.706, 8.182], [4.068, 2.661, 8.676], [1.6, 1.11, 8.71], [1.975, 4.575, 8.719], [4.453, 6.126, 8.842], [3.877, 4.376, 9.503], [0.268, 2.161, 9.575], [1.901, 7.106, 10.033], [1.381, 4.543, 10.452], [4.395, 6.513, 10.713], [3.566, 2.33, 11.108], [5.008, 0.809, 11.129], [5.066, 3.83, 11.446], [2.504, 5.785, 11.662], [0.685, 2.206, 12.238], [2.619, 2.501, 12.985], [5.249, 6.282, 13.066], [5.145, 1.779, 14.283], [3.922, 4.459, 14.245], [1.307, 4.524, 14.334], [2.913, 7.215, 14.502], [5.504, 6.3, 15.755], [2.524, 2.69, 15.675], [1.029, 0.881, 17.083], [2.757, 5.403, 17.089], [5.27, 3.584, 17.043], [3.69, 0.872, 17.079], [2.517, 2.699, 18.43], [5.508, 6.314, 18.459], [4.012, 4.506, 19.798], [5.084, 1.776, 19.818], [2.949, 7.241, 19.82], [1.361, 4.493, 19.814], [5.504, 6.31, 21.159], [2.517, 2.684, 21.195]]}}], "notes_on_the_results": {"notes": ["in cell 1 one or more of the contact's atoms have at least four O neighbours, as in their oxide, which the mixed layer's thickness can miss; the barrier is that of this reacted interface", "in cell 1 the two interfaces together hold much more O than the semiconductor's formula gives, as the search could add and remove atoms; a real contact with less O to draw on could have another barrier", "at electron barriers under 0.27 eV the Fermi level is inside r²SCAN's own conduction band, whose electrons may hold the barrier up", "a negative interface energy may mean that the two crystals gain by reacting, or may come from where a free chemical potential was put in its range. The barrier is that of the arrangements found, and another search could give a different one", "the search could add or remove atoms at the chemical potentials given, as if from a reservoir, and the interface energy includes what that gained; had the two crystals been their only source, with pure elements left over, the same cells would give −0.13 J/m², or less if those elements reacted in turn"]}, "run_times": ["structure search with the learned potential PET-MAD (121 atoms): 864 s on 16 vCPUs (AMD EPYC).", "r²SCAN relaxation in our DFT code (121 atoms): 327 s on 16 vCPUs (Intel Xeon).", "r²SCAN single point in our DFT code (121 atoms): 759 s on 16 vCPUs (Intel Xeon)."]}